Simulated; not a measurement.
{"formula": "Mg16Al12S", "space_group": "R3m", "property": "electric field gradients and quadrupole couplings", "method": {"name": "r²SCAN", "program": "dft", "known_error": "In our tests on 74 crystals, 83 quadrupole couplings of various elements lay typically 10% from the measured ones, and within 25% four times in five, though small ones can be far off."}, "notes": ["The gradients are for atoms at rest. Vzz is the tensor's principal value of largest size. A coupling is the size of eQVzz/h, for the isotope's tabulated quadrupole moment Q (Stone, IAEA, INDC(NDS)-0833, 2021). A site's number counts its element's sites in the structure's order."], "caution": "Some of these results are doubtful; see the notes after them.", "values": {"sites": {"Mg1": {"Vzz_1e21_V_per_m2": 0.71, "asymmetry": 0.0, "isotope": "25Mg", "quadrupole_coupling_size_MHz": 3.41, "highest_NQR_line_MHz": 1.02}, "Mg2": {"Vzz_1e21_V_per_m2": -0.98, "asymmetry": 0.37, "isotope": "25Mg", "quadrupole_coupling_size_MHz": 4.72, "highest_NQR_line_MHz": 1.38}, "Mg3": {"Vzz_1e21_V_per_m2": 0.37, "asymmetry": 0.31, "isotope": "25Mg", "quadrupole_coupling_size_MHz": 1.79, "highest_NQR_line_MHz": 0.527}, "Mg4": {"Vzz_1e21_V_per_m2": 0.8, "asymmetry": 0.12, "isotope": "25Mg", "quadrupole_coupling_size_MHz": 3.86, "highest_NQR_line_MHz": 1.16}, "Mg5": {"Vzz_1e21_V_per_m2": -0.46, "asymmetry": 0.68, "isotope": "25Mg", "quadrupole_coupling_size_MHz": 2.19, "highest_NQR_line_MHz": 0.612}, "Al1": {"Vzz_1e21_V_per_m2": -0.65, "asymmetry": 0.21, "Vzz_axis": "towards a neighbouring Al", "isotope": "27Al", "quadrupole_coupling_size_MHz": 2.29, "highest_NQR_line_MHz": 0.681}, "Al2": {"Vzz_1e21_V_per_m2": 0.29, "asymmetry": 0.25, "Vzz_axis": "at 87° to its shortest bond (to Al)", "isotope": "27Al", "quadrupole_coupling_size_MHz": 1.02, "highest_NQR_line_MHz": 0.302}, "Al3": {"Vzz_1e21_V_per_m2": 0.73, "asymmetry": 0.93, "Vzz_axis": "at 75° to its shortest bond (to Al)", "isotope": "27Al", "quadrupole_coupling_size_MHz": 2.59, "highest_NQR_line_MHz": 0.693}, "S": {"Vzz_1e21_V_per_m2": -1.55, "asymmetry": 0.0, "isotope": "33S", "quadrupole_coupling_size_MHz": 2.6, "highest_NQR_line_MHz": 1.3}}}, "structure": {"cell": {"a": 14.6, "c": 9.303}, "sites": [["Mg", "3a", 0, 0, 0], ["Mg", "9b", 0.094, 0.906, 0.4608], ["Mg", "9b", 0.116, 0.884, 0.8556], ["Mg", "9b", 0.1998, 0.8002, 0.0822], ["Mg", "18c", 0.0446, 0.3596, 0.331], ["Al", "9b", 0.2047, 0.7953, 0.5776], ["Al", "9b", 0.27, 0.73, 0.3544], ["Al", "18c", 0.1462, 0.48, 0.8124], ["S", "3a", 0, 0, 0.3699]], "relaxed_in": "r²SCAN", "starting_structure": "a calculated one from the Alexandria database"}, "ground_state": {"method": "r²SCAN", "program": "dft", "energy_above_hull_meV_per_atom": 103, "magnetic_order": "none"}, "notes_on_the_results": {"notes": ["At Al1, a coarser mesh of k-points changes the gradient by 7%.", "At Al2, a coarser mesh of k-points changes the gradient by 6%.", "At Al3, a coarser mesh of k-points changes the gradient by 6%.", "By Löwdin's projections, Al1's p orbital along the axis of Vzz holds 0.94 electrons, and the two across it 1.04 each on average; Al2's p orbital along the axis of Vzz holds 1.07 electrons, and the two across it 0.96 each on average; Al3's p orbital along the axis of Vzz holds 0.97 electrons, and the two across it 1.00 each on average. These counts move charge from anions to cations, so they compare only between sites with like neighbours, and to about 0.03 electron. In our tests an imbalance of under 0.2 electron followed the gradient poorly.", "At Mg1, Mg2, Mg3, Mg4, Mg5 and S, a coarser mesh of k-points may change the gradient by up to a quarter, or by 0.04 × 10²¹ V/m² where it is small.", "Where the asymmetry is near 1, Vzz's sign and axis say little."]}, "run_times": {"this_property": ["r²SCAN single point with electric field gradients, 2 runs (29 atoms): 16 s (5×5×5 k-mesh) and 30 s (6×6×6 k-mesh) on 16 vCPUs (Intel Xeon).", "r²SCAN single point (29 atoms, 6×6×6 k-mesh): 54 s on 16 vCPUs (Intel Xeon).", "Together these used 27 vCPU-minutes."]}}